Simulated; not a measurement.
{"formula": "ZnInAlTe4", "space_group": "I-4", "property": "lattice thermal conductivity", "of": {"temperature_K": 300}, "method": {"name": "the phonons' Boltzmann equation with three-phonon, four-phonon and isotope scattering, and wave-like tunnelling between branches, on forces from r²SCAN+rVV10", "program": "The DFT code, phono3py 4.13 and FourPhonon 1.3, with our own scripts for the force constants", "known_error": "In our test of r²SCAN near 300 K on 44 crystals that are bonded in three dimensions, it lay typically 13% above single crystals' measured values and 50% above polycrystals', and one in ten was off by a factor of 2."}, "notes": ["In and Al are ordered here on sites with like surroundings, over which a real sample may mix them at random. The conductivity is the ordered model's. Scattering by disorder is left out, so the disordered alloy's may be several times lower, above all where it mixes unlike masses.", "The conductivity is a mean over directions, for the perfect lattice as it is at 0 K, whether or not that survives to this temperature.", "The force constants were fitted to the forces in 206 randomly displaced supercells, with Born charges found by perturbation theory with r²SCAN.", "The strongest bonds set the cubic forces' share, which says little of a loosely held atom.", "The carriers' medians are weighted by the heat that each mode carries, and that of the free path needn't be the product of the other two. These medians follow whichever modes still carry the heat, so more scattering can raise them.", "Branches are counted from the lowest at each wavevector.", "The phonons' mesh has 1,694 wavevectors, and a listed mode's share of the heat is that of all its equivalent wavevectors together. The modes nearest Γ also stand for the longer waves that the mesh misses, so their shares, and those of the lowest frequencies, depend on the mesh.", "Tunnelling between branches is in the conductivity, and is left out of the shares of the heat and of the medians.", "The grains' walls are taken to scatter every phonon. The values by axis within one grain include tunnelling.", "Wavevectors q are in the reciprocal axes of the conventional cell.", "The values leave out spin–orbit coupling.", "The remaining notes are on the crystal's structure and ground state.", "The gap in r²SCAN+rVV10 is typically 20 to 30% too narrow, by our tests.", "With spin–orbit coupling a gap in r²SCAN+rVV10 is usually too narrow, so it needn't be nearer the real one than the gap without."], "caution": "Some of these results are doubtful; see the notes after them.", "structure": {"cell": {"a": 6.145, "c": 11.891}, "sites": [["Zn", "2a", 0, 0, 0], ["In", "2b", 0, 0, 0.5], ["Al", "2c", 0, 0.5, 0.25], ["Te", "8g", 0.2279, 0.2502, 0.8618]], "relaxed_in": "r²SCAN+rVV10", "starting_structure": "a calculated one, made by putting other elements into a structure from the Materials Project or the Crystallography Open Database and relaxing it with the learned potential PET-OMat"}, "values": {"conductivity_W_per_m_K": 4.7, "conductivity_by_axis_W_per_m_K": {"a": 4.4, "b": 4.4, "c": 5.1}, "isotopically_pure_conductivity_W_per_m_K": 4.7, "conductivity_in_100_nm_grains_W_per_m_K": 2.4, "conductivity_by_axis_within_one_100_nm_grain_W_per_m_K": {"a": 2.3, "b": 2.3, "c": 2.7}, "frequency_below_which_heat_is_carried_in_100_nm_grains_cm-1": {"50%": 37, "90%": 67}, "percent_of_heat_by_the_lowest_three_branches_in_100_nm_grains": 77, "lattice_thermal_diffusivity_mm2_per_s": 3.8, "isochoric_heat_capacity_MJ_per_m3_K": 1.23, "heat_carriers": {"median_free_path_nm": 96, "median_speed_km_per_s": 1.8, "median_lifetime_ps": 50, "percent_of_heat_capacity_that_carries_half_the_heat": 1.3}, "frequency_below_which_heat_is_carried_cm-1": {"50%": 31, "90%": 59}, "percent_of_heat_by_frequency_cm-1": {"0 to 10": 4, "10 to 20": 19, "20 to 30": 25, "30 to 40": 26, "40 to 50": 13, "50 to 60": 4, "60 to 70": 5, "over 70": 4}, "percent_of_heat_by_branch": {"1": 34, "2": 30, "3": 23, "4": 2, "5": 2, "6": 3, "7 to 21": 7}, "modes_that_carry_the_most_heat": [{"branch": 3, "at": "q = (1/11, 0, 0)", "equivalent_wavevectors": 4, "frequency_cm-1": 15, "speed_km_per_s": 3.0, "lifetime_ps": 170, "percent_of_heat": 2.9}, {"branch": 3, "at": "q = (1/11, 0, 1/7)", "equivalent_wavevectors": 8, "frequency_cm-1": 22, "speed_km_per_s": 3.3, "lifetime_ps": 86, "percent_of_heat": 2.9}, {"branch": 1, "at": "q = (1/11, 0, 1/7)", "equivalent_wavevectors": 8, "frequency_cm-1": 9, "speed_km_per_s": 1.5, "lifetime_ps": 280, "percent_of_heat": 2.0}, {"branch": 1, "at": "q = (1/11, 0, 0)", "equivalent_wavevectors": 4, "frequency_cm-1": 10, "speed_km_per_s": 2.1, "lifetime_ps": 230, "percent_of_heat": 1.9}, {"branch": 2, "at": "q = (1/11, 0, 0)", "equivalent_wavevectors": 4, "frequency_cm-1": 11, "speed_km_per_s": 2.2, "lifetime_ps": 190, "percent_of_heat": 1.7}, {"branch": 3, "at": "q = (1/11, 1/11, 1/7)", "equivalent_wavevectors": 8, "frequency_cm-1": 29, "speed_km_per_s": 3.3, "lifetime_ps": 54, "percent_of_heat": 1.6}, {"branch": 2, "at": "q = (1/11, 1/11, 1/7)", "equivalent_wavevectors": 8, "frequency_cm-1": 14, "speed_km_per_s": 1.9, "lifetime_ps": 150, "percent_of_heat": 1.5}, {"branch": 2, "at": "q = (1/11, 0, 1/7)", "equivalent_wavevectors": 8, "frequency_cm-1": 15, "speed_km_per_s": 2.2, "lifetime_ps": 99, "percent_of_heat": 1.5}], "heat_capacity_weighted_anharmonic_linewidth_percent_of_frequency": 0.97, "cubic_forces_at_classical_thermal_displacements_percent_of_harmonic": 19, "four_phonon_percent_of_heat_carrying_phonons_scattering": 9, "tunnelling_percent_of_conductivity": 1}, "ground_state": {"method": "r²SCAN+rVV10", "program": "dft", "energy_above_hull_meV_per_atom": 0, "magnetic_order": "none"}, "notes_on_the_results": {"notes": ["The conductivity would be 10% higher without four-phonon scattering, and 1% lower in the relaxation-time approximation.", "Our own correction for the longest sound waves, which phono3py's mesh samples poorly, gives 9% of the conductivity.", "By the fitted force constants, the lowest optical mode at Γ is 57 cm⁻¹, moving the atoms mostly perpendicular to c, with 73% of its kinetic energy on Te and 18% on In; and the lowest mode of the waves that double the cell, at q = (1/2, 1/2, 0), is 33 cm⁻¹, with 68% of its kinetic energy on Te and 18% on In. Under 40 cm⁻¹ the fit can be off by tens of cm⁻¹, and can hide a weak instability. A mode can be low because its atoms are heavy, so these shares needn't show which atom is held most loosely.", "A separate calculation of its harmonic spectrum, by frozen waves, found no imaginary mode at its own wavevectors."]}, "run_times": {"this_property": ["Drawing of randomly displaced supercells: 2 s on 4 vCPUs (AMD EPYC).", "r²SCAN+rVV10 single point, 156 runs: from 7 s (28 atoms, 2×2×2 k-mesh) to 19 s (35 atoms, 12 k-points) on 16 vCPUs, summing to 28 min.", "r²SCAN+rVV10 single point, 54 runs (21 atoms): from 14 s (9 k-points) to 24 s (12 k-points) on 4 vCPUs (AMD EPYC), summing to 17 min.", "r²SCAN DFPT permittivity and Born charges with their ground state (7 atoms, 75 k-points, 7×7×7 k-mesh for the density and further k-points of its own for the field's response): 45 s on 16 vCPUs (AMD EPYC).", "phono3py and FourPhonon, phonon Boltzmann transport with three-phonon scattering and randomly sampled four-phonon processes, after a fit of force constants to given forces (7 atoms, 1,694 three-phonon q-points): 5.2 min on 16 vCPUs (AMD EPYC).", "Together these used 10 vCPU-hours."]}}